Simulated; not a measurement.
{"material": "amorphous B₀.₆Ba₀.₄O₁.₁₁N₀.₁₂ on Si", "family": "amorphous insulators on silicon, germanium and other cubic channels", "design": {"channel": "Si", "host": "B", "guest": "Ba", "share": 0.4, "nitrogen": 0.1}, "what": "band alignment of amorphous B₀.₆Ba₀.₄O₁.₁₁N₀.₁₂ and Si(001), as the mean of 10 stacks", "method": "A stack is periodic, with two abrupt interfaces on Si(001), and has no native oxide, interlayer, hydrogen or fixed charge. The insulator has just enough extra anions to take the electrons of the faces' cut bonds. The insulator was melted and quenched between the faces by the learned potential PET-MAD, with every mass set to 25 u, under restraints that keep the channel whole, its back bonds free of anions, the anions apart and the film unpolarised. Then r²SCAN relaxed it for up to about eight steps at one k-point, with the channel's inner planes held, and lined up the two sides by the potentials at their atoms. The insulator's edges are medians over 6 cells of the glass alone, which PET-MAD quenched and r²SCAN relaxed. They are from PBE0 with 1/ε∞ of exact exchange, in one snapshot of PET-MAD's zero-point and 300 K vibrations. The channel's edges are HSE06's at r²SCAN's lattice, with the valence edge raised as spin–orbit coupling raises r²SCAN's. The code is our DFT code, but for the channel's lattice and spin–orbit shift and the glass's ε∞, which are VASP's. The optical permittivity is from r²SCAN in VASP.", "check_against_measurements": {"summary": "This method failed its check, against internal photoemission from one group on 12 channels and photoemission from seven groups on silicon. Between channels, a change in the insulator's conduction edge over the channel's valence edge was 0.68 eV off (root mean square), where 0.5 was allowed and predicting no change gives 0.70. A change of insulator was 0.69 eV off for electrons, against 0.64, and 0.87 for holes, against 0.92. Without silica, both were about twice as far off as predicting no change. Against internal photoemission, the conduction edges of insulators other than silica lay 0.5 eV too low on silicon, on average, and 0.5 eV too high on germanium. Barriers for holes were 0.7 eV too high on average, and Al₂O₃'s and HfO₂'s on silicon 0.9 to 2.3 eV too high. Nine of the alloy channels weren't compared, SiGe among them. The channel's gap, which the barrier for electrons subtracts, is unchecked, as are the density, the permittivity and the bonds.", "properties": {}}, "caveats": ["The potential feels no long-range field, and it sets where the ions near the interface end up, and so the interface's dipole. Melting eight pairs again in r²SCAN moved their mean barriers by up to 0.7 eV, and the standard errors leave that out.", "A stack has a gap if r²SCAN gives it over 0.3 eV at its one k-point. The others are averaged in, and the mean is unsound if they are the majority.", "By our own rule, a cell is partly crystallised if its cations' strongest Bragg peak is over half a perfect crystal's. Glassy ones have 0.15 to 0.4 of it, and some lie between.", "The hybrid's gaps of these glasses can miss those of real films by about 2 eV either way. Silica's is 9.9 eV against a measured 8.9 (Afanas'ev and Stesmans, 2000)."], "percent_of_stacks_with_a_gap": 90.0, "channel_gap_ev": 1.117, "values": {"electron_barrier_ev": 1.797, "hole_barrier_ev": 3.6, "insulator_gap_ev": 6.513, "density_g_cm3": 3.547, "optical_permittivity": 2.605}, "standard_errors_of_sampling": {"electron_barrier_ev": 0.173, "hole_barrier_ev": 0.185, "insulator_gap_ev": 0.181, "density_g_cm3": 0.075, "optical_permittivity": 0.039}, "standard_deviation_between_stacks_ev": 0.462, "with_the_glass_edges_from": {"r2scan": {"electron_barrier_ev": 0.941, "hole_barrier_ev": 1.786}, "hse06": {"electron_barrier_ev": 1.184, "hole_barrier_ev": 2.498}, "dielectric_dependent_pbe0_at_rest": {"electron_barrier_ev": 1.919, "hole_barrier_ev": 3.665}}, "partly_crystallised_but_counted_with_the_rest": {"stacks": "0 of 10", "cells_of_the_glass": "0 of 6"}, "definitions": "The barrier for holes is the channel's valence edge less the insulator's, and that for electrons is the insulator's conduction edge less the channel's. By our own rule, the glass's valence edge passes over one filled level for every 20 anions, which in oxides usually puts it 0.2 to 0.7 eV under the highest, and with nitrogen can put it further. Its conduction edge passes over up to as many empty levels that are spread over fewer than ten atoms.", "run_times": ["r²SCAN and HSE06 on the channel's crystal in our DFT code (8 atoms): 26 s on 16 vCPUs (Intel Xeon).", "melt, quench and vibrations of the glass with PET-MAD, 6 runs (112 atoms): 2,874 to 3,070 s each on 4 vCPUs (AMD EPYC).", "r²SCAN relaxation of the glass in our DFT code, 6 runs (112 atoms): 888 to 1,437 s each on 16 vCPUs (Intel Xeon).", "levels of the glass in our DFT code, once with HSE06 and twice with dielectric-dependent PBE0, 6 runs (112 atoms): 399 to 1,462 s each on 16 vCPUs (Intel Xeon).", "melt and quench of the insulator on the channel with PET-MAD, 10 runs (233 atoms): 581 to 1,545 s each on 16 vCPUs (AMD EPYC, Intel Xeon).", "r²SCAN relaxation of the stack in our DFT code, 10 runs (233 atoms): 150 to 557 s each on 16 vCPUs (AMD EPYC, Intel Xeon)."]}